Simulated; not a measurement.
{"formula": "La2SiTe", "space_group": "R-3m", "property": "relaxed structure and formation energy", "method": {"name": "r²SCAN+rVV10", "program": "dft"}, "notes": ["A learned potential took the relaxation's first steps, and DFT finished it. No distortion of lower symmetry was looked for, except any that an order of spins or orbitals brings, so the crystal may be unstable against one.", "The values with spin–orbit coupling rest on a further run, with no atom moved. All the others leave it out.", "The hull is built from a list of measured and predicted phases of these elements, in the same method. Most of those were relaxed by a learned potential and then loosely by DFT, which in a few left the potential's cell as it was.", "The formation energy is relative to double hcp La, diamond Si and trigonal Te.", "Our list of phases has no other structure of this formula, so none was compared."], "caution": "Some of these results are doubtful; see the notes after them.", "values": {"formation_energy_eV_per_atom": -1.36, "energy_above_hull_meV_per_atom": 28, "cohesive_energy_eV_per_atom": 5.3, "band_gap_eV": 0.0, "states_at_fermi_level_per_eV_per_atom": 0.1, "unenhanced_sommerfeld_coefficient_mJ_per_K2_per_mol_of_atoms": 0.24, "density_g_per_cm3": 5.55, "volume_Å3_per_atom": 32.42, "magnetic_order": "none", "formation_energy_with_spin_orbit_eV_per_atom": -1.359, "band_gap_with_spin_orbit_eV": 0.0, "states_at_fermi_level_with_spin_orbit_per_eV_per_atom": 0.11, "dimensions_of_bonding": 3, "is_polar": false, "nearest_neighbours_Å": {"La–Si": 3.08, "La–Te": 3.31}, "neighbours": {"La": "3 Si at 3.08 Å and 3 Te at 3.31 Å", "Si": "6 La at 3.08 Å [octahedron, angles 87 to 93°]", "Te": "6 La at 3.31 Å [TeLa₆ octahedron, angles 85 to 95°]"}, "lowest_mixture_of_other_formulas": [{"formula": "La3SiTe2", "space_group": "Fddd", "share_of_atoms": 0.75, "formation_energy_eV_per_atom": -1.576, "structure_is_from": "Alexandria"}, {"formula": "LaSi", "space_group": "Cmcm", "share_of_atoms": 0.25, "formation_energy_eV_per_atom": -0.824, "structure_is_from": "the Materials Project"}], "energy_above_that_mixture_meV_per_atom": 28}, "structure": {"cell": {"a": 4.473, "c": 22.455}, "sites": [["La", "6c", 0, 0, 0.2587], ["Si", "3a", 0, 0, 0], ["Te", "3b", 0, 0, 0.5]], "relaxed_in": "r²SCAN+rVV10", "before_relaxation": {"source": "a calculated one from the Alexandria database", "space_group": "R-3m", "cell": {"a": 4.474, "c": 22.451}, "sites": [["La", "6c", 0, 0, 0.2587], ["Si", "3a", 0, 0, 0], ["Te", "3b", 0, 0, 0.5]]}}, "notes_on_the_results": {"notes": ["The states at the Fermi level are averaged over about 0.1 eV. Its bands overlap so little that this average may be what gives it most of them, so they and the Sommerfeld coefficient are only rough.", "Through its 3 Te, La shares edges with 3 La, and corners with 9 La (La–Te–La 85 to 180°). That count leaves out Si.", "No lower state came from starting with parallel spins.", "It has no gap, as the valence and conduction bands overlap, by at least 0.16 eV.", "With spin–orbit coupling it has no gap, as the valence and conduction bands overlap by at least 0.20 eV. Without it there is none, as they overlap by at least 0.16 eV. The two overlaps come from different k-points, so a change in them needn't all be the coupling's.", "Its bands, in r²SCAN+rVV10, touch or overlap only slightly, and that functional can close a real gap."], "on_the_method": {"known_error": "On compounds with a large volume per atom in our tests, it missed measured formation enthalpies by 0.06 eV per atom and volumes by 1.7% on average. Its competing phases and elements may have used any of our builds. Put on one zero, their energies agreed within 0.13 meV per atom in nine of ten, but about one magnetic run in fifty ended in another state."}}, "run_times": {"relaxation_and_ground_state": ["The learned potential PET-MAD, first guess at the structure, which DFT may not use (4 atoms): 20 s on 4 vCPUs (Intel Xeon).", "r²SCAN+rVV10 single point, 4 runs (4 atoms): from 6 s (75 k-points, spin-polarised) to 11 s (256 k-points, spin-polarised, light settings) on 4 vCPUs (AMD EPYC), summing to 32 s.", "r²SCAN+rVV10 relaxation (4 atoms, 338 k-points, 4 steps): 12 s on 4 vCPUs (AMD EPYC).", "r²SCAN+rVV10 relaxation (4 atoms, 1,728 k-points, 4 steps): 9 s on 16 vCPUs (AMD EPYC).", "r²SCAN+rVV10 single point with band energies, 3 runs (4 atoms, 392 k-points): from 9 s (bands at 14 k-points) to 18 s (bands at 180 k-points) on 4 vCPUs (AMD EPYC), summing to 36 s.", "r²SCAN+rVV10 single point with band energies (4 atoms, 392 k-points, bands at 664 k-points): 10 s on 16 vCPUs (AMD EPYC).", "r²SCAN+rVV10 single point with density of states (4 atoms, 1,323 k-points): 10 s on 16 vCPUs (AMD EPYC).", "r²SCAN+rVV10+SOC single point with density of states (4 atoms, 1,323 k-points): 15 s on 16 vCPUs (AMD EPYC).", "r²SCAN+rVV10+SOC single point with band energies (4 atoms, 1,323 k-points, bands at 11 k-points): 12 s on 16 vCPUs (AMD EPYC).", "Together these used 22 vCPU-minutes."]}}